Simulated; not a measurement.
{"formula": "Y2FeSi2", "space_group": "Immm", "property": "Bader charges", "method": {"name": "r²SCAN, with Bader's analysis of the density", "program": "our DFT code", "known_error": "In our tests on over 100 crystals, our DFT code's and VASP's mean charges of an element differed by 0.01 e in the median, and by about 0.3 e at most, in perchlorates, where our DFT code's match a calculation with all the electrons."}, "notes": ["A Bader charge is not an oxidation state: in a salt it's usually smaller, and in an alloy it also counts how the atoms share the space.", "Our own script averages the atoms' charges, and gives any maximum of the density on a bond between two like atoms of a non-metal or metalloid to those atoms.", "Electrons between the atoms, as in an electride, count as an atom's unless the density has a maximum there.", "The remaining notes are on the crystal's structure and ground state.", "r²SCAN puts the magnetic metals Cr, Fe and Co too low in energy beside many of their compounds, so one that has been made can seem unstable, most of all where that element is among its competing phases.", "r²SCAN can give a metal moments that are too large, or that the real one lacks, and can choose the wrong order."], "caution": "The crystal's structure or ground state is in some doubt; see the notes after the results.", "structure": {"cell": {"a": 4.001, "b": 5.554, "c": 8.833}, "sites": [["Y", "4i", 0, 0, 0.3044], ["Fe", "2b", 0, 0.5, 0.5], ["Si", "4g", 0, 0.232, 0]], "relaxed_in": "r²SCAN", "starting_structure": "a calculated one from the Alexandria database"}, "values": {"mean_charges_e": {"Y": 1.57, "Fe": -0.53, "Si": -1.31}, "mean_basin_volumes_Å3": {"Y": 16.3, "Fe": 18.6, "Si": 23.4}}, "ground_state": {"method": "r²SCAN", "program": "our DFT code", "energy_above_hull_meV_per_atom": 65, "magnetic_order": "antiferromagnetic"}, "notes_on_the_results": {"notes": ["The remaining notes are on the crystal's structure and ground state.", "Another structure of this formula, one from the Materials Project in space group C2/m, lies 42 meV per atom below the crystal."]}, "run_times": {"this_property": ["Our DFT code, r²SCAN single point with Bader charges (10 atoms, 450 k-points, spin-polarised): 25 s on 16 vCPUs (AMD EPYC)."]}}